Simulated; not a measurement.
{"formula": "Na2Po5", "space_group": "C2/m", "property": "relaxed structure and formation energy", "method": {"name": "r²SCAN+rVV10", "program": "our DFT code", "known_error": "On compounds with a large volume per atom in our tests, it missed measured formation enthalpies by 0.06 eV per atom and volumes by 1.7% on average."}, "notes": ["A learned potential took the relaxation's first steps, and DFT finished it. No distortion of lower symmetry was looked for, except any that an order of spins or orbitals brings, so the crystal may be unstable against one.", "The values with spin–orbit coupling rest on a further run, with no atom moved. All the others leave it out. In our tests on six compounds, our DFT code and VASP differed by 0.01 eV per atom on average in the coupling's effect on the formation energy.", "The hull is built from a list of measured and predicted phases of these elements, in the same method. Most of those were relaxed by a learned potential and then loosely by DFT, which in a few left the potential's cell as it was.", "Without spin–orbit coupling, which lowers free atoms of Tl, Pb, Bi and Po, the cohesive energy is too high.", "The density takes Po's mass number as 209.", "The states at the Fermi level are averaged over about 0.1 eV.", "A label such as Po1 counts that element's sites, in the structure's order.", "Nearly all the compounds of Po from which the hull is built are copies of like elements' compounds, so a missing competing phase is likelier than usual.", "Polonium has no stable isotope, so this crystal is radioactive."], "caution": "Some of these results are doubtful; see the notes after them.", "values": {"formation_energy_eV_per_atom": -0.355, "energy_above_hull_meV_per_atom": 91, "cohesive_energy_eV_per_atom": 2.43, "band_gap_eV": 0.0, "states_at_fermi_level_per_eV_per_atom": 0.42, "unenhanced_sommerfeld_coefficient_mJ_per_K2_per_mol_of_atoms": 1.0, "density_g_per_cm3": 7.24, "volume_Å3_per_atom": 35.74, "magnetic_order": "none", "formation_energy_with_spin_orbit_eV_per_atom": -0.311, "band_gap_with_spin_orbit_eV": 0.0, "states_at_fermi_level_with_spin_orbit_per_eV_per_atom": 0.49, "dimensions_of_bonding": 3, "is_polar": false, "nearest_neighbours_Å": {"Po–Po": 3.12, "Na–Po": 3.34}, "neighbours": {"Na": "8 Po at 3.34 to 3.72 Å", "Po1": "4 Po at 3.15 Å [square]", "Po2": "3 Po (1 at 3.12, 1 at 3.15 and 1 at 3.22 Å) and 4 Na at 3.34 to 3.72 Å"}, "lowest_mixture_of_other_formulas": [{"formula": "NaPo3", "space_group": "Im-3m", "share_of_atoms": 0.914, "formation_energy_eV_per_atom": -0.4, "structure_is_by_analogy": true}, {"formula": "Na2Po", "space_group": "Fm-3m", "share_of_atoms": 0.086, "formation_energy_eV_per_atom": -0.943, "structure_is_by_analogy": true}], "energy_above_that_mixture_meV_per_atom": 91}, "structure": {"cell": {"a": 10.535, "b": 8.637, "c": 5.916, "beta": 111.63}, "sites": [["Na", "4i", 0.3276, 0, 0.6867], ["Po", "2a", 0, 0, 0], ["Po", "8j", 0.1136, 0.2634, 0.759]], "relaxed_in": "r²SCAN+rVV10", "before_relaxation": {"source": "a guess, made by putting other elements into another crystal's structure, with its cell estimated from like compounds, by learned potentials and a fit to DFT's volumes", "space_group": "C2/m", "cell": {"a": 10.421, "b": 8.836, "c": 5.966, "beta": 110.16}, "sites": [["Na", "4i", 0.3428, 0, 0.7003], ["Po", "2a", 0, 0, 0], ["Po", "8j", 0.1155, 0.2566, 0.7525]]}}, "notes_on_the_results": {"notes": ["The formation energy is relative to bcc Na and simple cubic Po.", "Another structure of this formula, one built by analogy with a form of Na₂S₅, in space group Pnma, lies 4 meV per atom above the crystal, which counts as a tie, and has nearly the same volume.", "The relaxed crystal is itself among the listed phases, one built by analogy with a form of Rb₂Te₅.", "No moments survive from a start with parallel spins."]}, "run_times": {"relaxation_and_ground_state": ["The learned potential PET-MAD, first guess at the structure, which DFT may not use (7 atoms): 18 s on 4 vCPUs (Intel Xeon).", "Our DFT code, r²SCAN+rVV10 single point, 2 runs (7 atoms): 34 s (120 k-points, light settings) and 51 s (36 k-points, spin-polarised) on 4 vCPUs (Intel Xeon).", "Our DFT code, r²SCAN+rVV10 single point (7 atoms, 120 k-points, spin-polarised, light settings): 13 s on 16 vCPUs (Intel Xeon).", "Our DFT code, r²SCAN+rVV10 relaxation, unconverged, 2 runs (7 atoms): 4.7 min (336 k-points, 31 steps) and 5.2 min (168 k-points, 30 steps) on 16 vCPUs (Intel Xeon).", "Our DFT code, r²SCAN+rVV10 relaxation, 2 runs (7 atoms): 31 s (336 k-points, 2 steps) and 2.2 min (168 k-points, 12 steps) on 16 vCPUs (Intel Xeon).", "Our DFT code, r²SCAN+rVV10 single point with band energies (7 atoms, 175 k-points, bands at 284 k-points): 34 s on 16 vCPUs (Intel Xeon).", "Our DFT code, r²SCAN+rVV10 single point with density of states (7 atoms, 75 k-points, 600-point k-mesh for the density of states): 18 s on 16 vCPUs (Intel Xeon).", "Our DFT code, r²SCAN+rVV10+SOC single point with density of states (7 atoms, 75 k-points, 600-point k-mesh for the density of states): 3.6 min on 16 vCPUs (Intel Xeon).", "Together these used 4.7 vCPU-hours."]}}